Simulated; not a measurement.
{"formula": "YPdCu", "space_group": "C2/m", "property": "Bader charges", "method": {"name": "r²SCAN, with Bader's analysis of the density", "program": "our DFT code", "known_error": "In our tests on over 100 crystals, our DFT code's and VASP's mean charges of an element differed by 0.01 e in the median, and by about 0.3 e at most, in perchlorates, where our DFT code's match a calculation with all the electrons."}, "notes": ["A Bader charge is not an oxidation state: in a salt it's usually smaller, and in an alloy it also counts how the atoms share the space.", "Our own script averages the atoms' charges, and gives any maximum of the density on a bond between two like atoms of a non-metal or metalloid to those atoms.", "Electrons between the atoms, as in an electride, count as an atom's unless the density has a maximum there."], "structure": {"cell": {"a": 10.252, "b": 4.25, "c": 6.849, "beta": 131.49}, "sites": [["Y", "4i", 0.0469, 0, 0.2989], ["Pd", "4i", 0.329, 0, 0.2747], ["Cu", "4i", 0.3484, 0, 0.8977]], "relaxed_in": "r²SCAN", "starting_structure": "a calculated one from the Alexandria database"}, "values": {"mean_charges_e": {"Y": 1.72, "Pd": -1.18, "Cu": -0.54}, "mean_basin_volumes_Å3": {"Y": 15.5, "Pd": 23.3, "Cu": 17.1}}, "ground_state": {"method": "r²SCAN", "program": "our DFT code", "energy_above_hull_meV_per_atom": 42, "magnetic_order": "none"}, "run_times": {"this_property": ["Our DFT code, r²SCAN single point with Bader charges (6 atoms, 768 k-points): 38 s on 4 vCPUs (Intel Xeon)."]}}